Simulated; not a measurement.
{"formula": "Ca5Pt2Ag2", "space_group": "Cmce", "property": "relaxed structure and formation energy", "method": {"name": "r²SCAN", "program": "our DFT code", "known_error": "On alloys and other crystals with few anions or none in our tests, it missed measured formation enthalpies by 0.05 eV per atom and volumes by 1.5% on average. Its competing phases and elements may have used any of our builds. Put on one zero, their energies agreed within 0.13 meV per atom in nine of ten, but about one magnetic run in fifty ended in another state."}, "notes": ["A learned potential took the relaxation's first steps, and DFT finished it. No distortion of lower symmetry was looked for, except any that an order of spins or orbitals brings, so the crystal may be unstable against one.", "The values with spin–orbit coupling rest on a further run, with no atom moved. All the others leave it out. In our tests on six compounds, our DFT code and VASP differed by 0.01 eV per atom on average in the coupling's effect on the formation energy.", "The hull is built from a list of measured and predicted phases of these elements, in the same method. Most of those were relaxed by a learned potential and then loosely by DFT, which in a few left the potential's cell as it was.", "In our tests the cohesive energies of 22 transition metals missed by 0.4 eV per atom on average, and a compound carries its elements' errors in proportion.", "The states at the Fermi level are averaged over about 0.1 eV.", "A label such as Ca1 counts that element's sites, in the structure's order.", "The formation energy is relative to fcc Ca, fcc Pt and fcc Ag.", "Our list of phases has no other structure of this formula, so none was compared."], "structure": {"cell": {"a": 15.499, "b": 7.736, "c": 7.769}, "sites": [["Ca", "4a", 0, 0, 0], ["Ca", "16g", 0.1273, 0.1725, 0.3297], ["Pt", "8f", 0, 0.1253, 0.6264], ["Ag", "8d", 0.2103, 0, 0]], "relaxed_in": "r²SCAN", "before_relaxation": {"source": "a calculated one from the Alexandria database", "space_group": "Cmce", "cell": {"a": 15.626, "b": 7.785, "c": 7.813}, "sites": [["Ca", "4a", 0, 0, 0], ["Ca", "16g", 0.1266, 0.1717, 0.3304], ["Pt", "8f", 0, 0.1264, 0.6274], ["Ag", "8d", 0.2104, 0, 0]]}}, "values": {"formation_energy_eV_per_atom": -0.605, "energy_above_hull_meV_per_atom": 37, "cohesive_energy_eV_per_atom": 3.66, "band_gap_eV": 0.0, "states_at_fermi_level_per_eV_per_atom": 0.5, "unenhanced_sommerfeld_coefficient_mJ_per_K2_per_mol_of_atoms": 1.17, "density_g_per_cm3": 5.75, "volume_Å3_per_atom": 25.87, "magnetic_order": "none", "formation_energy_with_spin_orbit_eV_per_atom": -0.58, "band_gap_with_spin_orbit_eV": 0.0, "states_at_fermi_level_with_spin_orbit_per_eV_per_atom": 0.51, "dimensions_of_bonding": 3, "is_polar": false, "nearest_neighbours_Å": {"Pt–Pt": 2.76, "Ca–Pt": 2.97, "Ca–Ag": 3.13}, "neighbours": {"Ca1": "4 Pt at 3.06 Å, 2 Ag at 3.26 Å and 8 Ca (4 at 3.47 and 4 at 3.50 Å)", "Ca2": "3 Pt (1 at 2.97, 1 at 3.05 and 1 at 3.06 Å), 3 Ag (1 at 3.13, 1 at 3.14 and 1 at 3.16 Å) and 2 Ca at 3.47 and 3.50 Å", "Pt": "1 Pt at 2.76 Å and 8 Ca (2 at 2.97, 2 at 3.05 and 4 at 3.06 Å)", "Ag": "7 Ca at 3.13 to 3.26 Å"}, "lowest_mixture_of_other_formulas": [{"formula": "Ca2PtAg", "space_group": "P2_1/m", "share_of_atoms": 0.444, "formation_energy_eV_per_atom": -0.675, "structure_is_from": "Alexandria"}, {"formula": "Ca5Pt2Ag", "space_group": "I4/mcm", "share_of_atoms": 0.444, "formation_energy_eV_per_atom": -0.693, "structure_is_from": "Alexandria"}, {"formula": "CaAg", "space_group": "Cmcm", "share_of_atoms": 0.111, "formation_energy_eV_per_atom": -0.306, "structure_is_from": "the Materials Project"}], "energy_above_that_mixture_meV_per_atom": 37}, "notes_on_the_results": {"notes": ["No lower state came from starting with parallel spins."]}, "run_times": {"relaxation_and_ground_state": ["The learned potential PET-MAD, first guess at the structure, which DFT may not use (18 atoms): 13 s on 4 vCPUs (AMD EPYC).", "Our DFT code, r²SCAN single point, 2 runs (18 atoms): 14 s (90 k-points, light settings) and 42 s (3×3×3 k-mesh, spin-polarised) on 4 vCPUs.", "Our DFT code, r²SCAN single point, 3 runs (18 atoms): from 20 s (90 k-points, spin-polarised, light settings) to 29 s (200 k-points) on 16 vCPUs (Intel Xeon), summing to 75 s.", "Our DFT code, r²SCAN relaxation (18 atoms, 90 k-points, 4 steps): 13 s on 16 vCPUs (AMD EPYC).", "Our DFT code, r²SCAN single point with band energies (18 atoms, 90 k-points, bands at 122 k-points): 73 s on 16 vCPUs (Intel Xeon).", "Our DFT code, r²SCAN single point with density of states (18 atoms, 48 k-points, 384-point k-mesh for the density of states): 32 s on 16 vCPUs (Intel Xeon).", "Our DFT code, r²SCAN+SOC single point with density of states (18 atoms, 48 k-points, 384-point k-mesh for the density of states): 2.6 min on 16 vCPUs (Intel Xeon).", "Together these used 98 vCPU-minutes."]}}